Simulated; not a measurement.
{"step": "HCl* → Cl* + H*", "face": "TaSi₂(10-12)", "about": "Part of a network of reactions for the thermal atomic layer deposition of TaSi2 on itself. The slab was cut from the crystal at rev-vdW-DF2's lattice (a = 4.800, c = 6.586 Å), and is 7.6 Å thick, with its lowest 52% of atoms held and Si outermost. In rev-vdW-DF2 it had the lowest surface energy of 24 endings of 6 low-index faces that aren't polar, each in its smallest cell, at chemical potentials midway between those of the film's equilibria with its two neighbouring solids. In rev-vdW-DF2's tests of this slab with Cl, CO and an adatom, a finer k-mesh than the energies' moved an energy of adsorption by up to 0.009 eV (0.6%), a wider cell (where the site was the same) by 0.01 eV (0.7%), and more held layers by 0.06 eV (3.8%), where the percentages are of those energies' mean size.", "method": "Plane-wave PAW DFT in our DFT code. rev-vdW-DF2 made the structures and vibrations, from starts that learned potentials proposed, and r²SCAN+rVV10, optB88-vdW and RPBE are single points on those structures. optB88-vdW is close kin to rev-vdW-DF2, so their agreement shows little, and RPBE has no dispersion, so it binds large fragments too weakly. A star marks what is adsorbed. Each fragment is alone in its cell on a clean face, where a film that grows is crowded and rough. Energies are electronic, with no zero-point energy unless they say so. The slab is Ta27Si60, with its lowest 45 atoms held, in a cell of 1.53 nm² by 25 Å, with a dipole correction. Its k-mesh is 2×2 shifted for structures and 3×3 shifted for energies, which are extrapolated from a Gaussian smearing of 0.2 eV. Each energy had a search for lower electronic states. rev-vdW-DF2's also tested for a magnet, and the other methods have spin only where it found one. Wavenumbers are with the slab held still, so by the reduced mass the stretch of a bond to one of its atoms is too low, by up to about half where that atom is much the lighter. Reactants and products are each at their lowest found, and apart, from runs that aren't among those timed here. Free molecules and solids were relaxed in rev-vdW-DF2 too, in cells and meshes of their own, and each method has one cutoff for them and the slab. Atoms count as bonded within 1.22 times the sum of their covalent radii plus 0.1 Å, and hollows of different stacking aren't told apart.", "search": "The learned potential PET-MAD began 18 scans and 40 guesses with the bonds half made, and refined the lowest, which it also tried at 24 other places. Another learned potential climbed from 32 copies of the lowest tops. DFT tried 4 of the lowest paths, and a lower one may exist. Moves between sites and conformers are taken to be faster than the step. One calculator jumped between all these structures, which is the likely cause of any warning on its trajectory's energy.", "known_errors": ["Against 15 barriers of small molecules on Ru, Rh, Ir and NiAl, derived from measurements (three are those of functionals that match molecular beams, one of them RPBE), the mean absolute error was 0.41 eV (46% of the mean size) in rev-vdW-DF2, 0.50 (55%) in r²SCAN+rVV10, 0.35 (39%) in optB88-vdW and 0.16 (18%) in RPBE. On average rev-vdW-DF2 put the 7 from the gas 0.56 eV (77%) too low, the 5 splittings on the surface 0.29 eV (31%) too low and the 3 recombinations 0.28 eV (22%) too high. In rev-vdW-DF2, 29 differences between them of over 0.2 eV (0.87 on average) were 58% off, and 86% had the right sign. So rev-vdW-DF2 missed our pass mark (0.2 eV and 25%, with differences under 50% off and 85% right in sign). RPBE met it. Trends between faces are barely tested. No measured case had a halogen, a precursor or a large ligand, or was on Mo or a silicide.", "A random 162 steps were searched again on PET-MAD alone, about three times as hard and from another seed. In rev-vdW-DF2 its top was over 0.1 eV lower (about 14% of a typical barrier) in 24, and that much higher in 11. Only 10 of the lower ones were converged saddles that lead to the products, and those were at most 0.5 eV lower.", "As a test of the program alone, VASP made r²SCAN+rVV10 single points on the same structures for 1099 steps of smaller fragments without spin. Its barriers differed from our DFT code's by a mean 0.004 eV (0.6% of their mean size), and by at most 0.03."], "outcome": "The top is a saddle that was converged on DFT's forces, with a negative curvature along its mode. DFT relaxations from its two sides gave the structures before and after it. Those could stop at 0.05 eV/Å, so either may be a shelf and no true minimum.", "top_above_the_reactants_eV": {"rev-vdW-DF2": 0.09, "r²SCAN+rVV10": 0.08, "optB88-vdW": 0.12, "RPBE": 0.18, "range": "0.10 eV, 85% of their mean size (0.04 eV without RPBE)"}, "top_above_the_free_molecule_eV": {"rev-vdW-DF2": -0.15, "r²SCAN+rVV10": -0.16, "optB88-vdW": -0.16, "RPBE": 0.19, "range": "0.35 eV, 212% of their mean size (0.01 eV without RPBE)", "signs": "differ, but only by RPBE's"}, "reaction_energy_eV": {"rev-vdW-DF2": -1.46, "r²SCAN+rVV10": -1.68, "optB88-vdW": -1.41, "RPBE": -1.14, "range": "0.54 eV, 38% of their mean size (0.27 eV without RPBE)", "signs": "agree"}, "rates": {"about": "By transition-state theory, at kT/h over the highest in free energy of the top and the two sides, with no tunnelling, diffusion or count of equivalent paths. Where two fragments meet, a constant is per site, and is to be multiplied by both coverages. The adsorbate's atoms vibrate harmonically on a rigid slab, with imaginary modes and those under 50 cm⁻¹ raised to that, which understates the entropy of what is loosely bound.", "°C": [200, 300, 400], "forward": {"rev-vdW-DF2_zero_point_change_to_the_top_eV": -0.03, "rev-vdW-DF2_prefactor_over_the_top_at_300_°C_per_s": "5.1e+11", "log10_rate_constant_per_s": {"rev-vdW-DF2": [11.1, 11.2, 11.2], "r²SCAN+rVV10": [11.2, 11.3, 11.3], "optB88-vdW": [10.8, 10.9, 11.0], "RPBE": [10.2, 10.4, 10.6], "range": [1.0, 0.9, 0.7], "range_without_RPBE": [0.4, 0.4, 0.3]}}, "backward": {"rev-vdW-DF2_zero_point_change_to_the_top_eV": -0.04, "rev-vdW-DF2_prefactor_over_the_top_at_300_°C_per_s": "2.6e+13", "log10_rate_constant_per_s": {"rev-vdW-DF2": [-2.8, 0.1, 2.1], "r²SCAN+rVV10": [-4.9, -1.6, 0.7], "optB88-vdW": [-2.6, 0.3, 2.3], "RPBE": [-0.2, 2.2, 3.9], "range": [4.7, 3.8, 3.2], "range_without_RPBE": [2.3, 1.9, 1.6]}}, "from_the_gas": {"about": "Of an ideal gas that is trapped at every collision, and then either leaves or takes this step, on 15 sites a nm².", "collisions_per_site_and_s_at_10_Pa": [13000.0, 12000.0, 11000.0], "log10_chance_per_collision": {"rev-vdW-DF2": [-0.7, -0.9, -1.1], "r²SCAN+rVV10": [-0.6, -0.8, -1.0], "optB88-vdW": [-0.7, -0.9, -1.0], "RPBE": [-4.3, -3.9, -3.5], "range": [3.7, 3.1, 2.5], "range_without_RPBE": [0.1, 0.1, 0.1]}}}, "in_rev-vdW-DF2": {"apart": {"HCl*": "no bond to the slab", "Cl*": "Cl to 1 Si and 1 Ta", "H*": "H to 1 Si and 1 Ta"}, "along_the_path": {"before": {"eV_against_the_top_on_the_structures_mesh": -0.05, "parting_Cl1–H2_Å": 1.32, "bonded": "no bond to the slab"}, "top": {"eV_against_the_top_on_the_structures_mesh": 0.0, "parting_Cl1–H2_Å": 1.39, "bonded": "no bond to the slab"}, "after": {"eV_against_the_top_on_the_structures_mesh": -1.07, "parting_Cl1–H2_Å": 2.7, "bonded": "Cl to 1 Si and 1 Ta; H to 1 Si and 1 Ta"}}, "at_the_top": {"bonds_to_the_slab_Å": "none, and the nearest contact is 2.20 Å", "own_bonds_Å": {"Cl1–H2": 1.39}, "bader_charge_e": -0.18, "bader_charges_e": {"Cl1": -0.39, "H2": 0.21}, "work_function_eV": {"clean": 4.94, "with_it": 5.06}, "largest_move_of_a_slab_atom_Å": 0.07, "wavenumbers_cm-1": "51i 52 77 463 505 1618", "structure_Å": "Cl1 0.00 0.00 2.42; H2 -0.90 -0.56 1.52"}}, "notes": ["No barrier was sought between the gas and its adsorbed state."], "run_times": ["a search for a fragment's poses with the learned potential PET-MAD (89 atoms): 160 s on 16 vCPUs (AMD EPYC).", "a search for a step's saddles with the learned potential PET-MAD (89 atoms): 1,700 s on 16 vCPUs (AMD EPYC).", "rev-vdW-DF2 search for a saddle and its ends in our DFT code, with the learned potential PET-MAD choosing the steps, 2 runs (89 atoms): 552 to 1,217 s each on 16 vCPUs (AMD EPYC).", "rev-vdW-DF2 relaxation of a slab in our DFT code (87 atoms): 36 s on 16 vCPUs (AMD EPYC).", "rev-vdW-DF2 single point on a slab in our DFT code, with a search for lower electronic states, 3 runs (87 to 89 atoms): 24 to 425 s each on 16 vCPUs (AMD EPYC).", "r²SCAN+rVV10 single point on a slab in our DFT code, with a search for lower electronic states, 2 runs (87 to 89 atoms): 135 to 247 s each on 16 vCPUs (AMD EPYC).", "optB88-vdW single point on a slab in our DFT code, with a search for lower electronic states, 2 runs (87 to 89 atoms): 43 to 80 s each on 16 vCPUs (AMD EPYC).", "RPBE single point on a slab in our DFT code, with a search for lower electronic states, 2 runs (87 to 89 atoms): 48 to 73 s each on 16 vCPUs (AMD EPYC).", "searches for saddles and their ends with a learned potential, and not DFT (89 atoms): 39 s on one shared H100.", "rev-vdW-DF2 force constants of an adsorbate by finite differences in our DFT code (89 atoms): 341 s on 16 vCPUs (AMD EPYC)."]}